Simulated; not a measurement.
{"material": "Tl(0001) on RuSi(110) (caesium chloride structure)", "family": "metal films on silicides and a germanide", "design": {"metal": "Tl(0001)", "substrate": "RuSi(110)"}, "interface": "Tl(0001) on RuSi(110) (caesium chloride structure)", "metal_structure": "hcp", "model": "A clean film on a clean face, at 0 K. It is strained to a common cell with at least six of its atoms to a layer, and never to a smaller one or a multiple of that, even where the two lattices match, so it usually meets the face at many different sites. The work of adhesion is the work to part them, or twice the metal's surface energy if that is less. The contact angle follows from it by the Young–Dupré equation.", "method": "r²SCAN+rVV10 with PAW at 450 eV, in the DFT code. The learned potential PET-MAD searched for the face's reconstruction and the film's placing, and DFT relaxed the lowest that it found, with the ceramic's lower half held and the film's outer layers rigid. There is no dipole correction. Each material's crystal and surface energy, and an insulator's band edges, were calculated once beforehand, and aren't among this design's timed runs.", "check_against_measurements": {"summary": "No measurement of wetting was found for these crystals, so the values are unchecked. On insulating oxides and halides, the same method's changes were 0.73 J/m² off, against 0.84 for predicting none.", "properties": {}}, "work_of_adhesion_J_per_m2": 0.94, "work_to_part_J_per_m2": 1.46, "work_to_part_before_sides_relax_J_per_m2": 1.6, "work_to_part_by_PET_MAD_J_per_m2": 1.22, "given_back_as_sides_relax_J_per_m2": {"film": 0.09, "ceramic": 0.05}, "contact_angle_degrees": 0, "metal_surface_energy_J_per_m2": 0.47, "ceramic_surface_energy_mean_of_both_faces_J_per_m2": 2.08, "first_layer_above_highest_ceramic_atom_angstrom": 2.74, "first_layer_to_nearest_ceramic_atom": {"Tl–Si": {"least_angstrom": 3.06, "mean_angstrom": 3.31, "film_atoms": 7, "film_atoms_near_the_least": 5, "near_means_within_angstrom": 0.35}, "Tl–Ru": {"least_angstrom": 2.84, "mean_angstrom": 3.0, "film_atoms": 7, "film_atoms_near_the_least": 6, "near_means_within_angstrom": 0.35}}, "in_the_top_angstrom_of_a_cell_of_the_bare_face": "1 Si and 1 Ru", "area_angstrom2": 71.8, "film_principal_strains": [0.0104, -0.0375], "angle_as_laid_between_film_shortest_in_plane_bond_and_face_shortest_repeat_degrees": 31.2, "k_mesh": [5, 2, 1], "crystals": ["RuSi is indexed in Pm-3m, with a = 2.908 Å, as DFT relaxed it. It started from the Materials Project's entry mp-381, which PET-MAD relaxed first."], "structure_relaxed_by_PET_MAD": {"cell_angstrom": [[0.0, -5.816, 0.0], [12.338, -2.908, 0.0], [0.0, 0.0, 28.47]], "elements": ["Si", "Si", "Si", "Si", "Si", "Si", "Ru", "Ru", "Ru", "Ru", "Ru", "Ru", "Si", "Si", "Si", "Si", "Si", "Si", "Ru", "Ru", "Ru", "Ru", "Ru", "Ru", "Si", "Si", "Si", "Si", "Si", "Si", "Ru", "Ru", "Ru", "Ru", "Ru", "Ru", "Si", "Si", "Si", "Si", "Si", "Si", "Ru", "Ru", "Ru", "Ru", "Ru", "Ru", "Tl", "Tl", "Tl", "Tl", "Tl", "Tl", "Tl", "Tl", "Tl", "Tl", "Tl", "Tl", "Tl", "Tl", "Tl", "Tl", "Tl", "Tl", "Tl", "Tl", "Tl", "Tl", "Tl", "Tl", "Tl", "Tl", "Tl", "Tl"], "positions_angstrom": [[6.172, -4.359, 5.5], [2.059, -4.359, 5.5], [6.172, -7.267, 5.5], [2.059, -1.45, 5.5], [10.284, -4.359, 5.5], [10.284, -7.267, 5.5], [8.226, -5.818, 5.63], [4.114, -5.818, 5.63], [8.226, -2.909, 5.63], [4.114, -2.909, 5.63], [0.001, -2.909, 5.63], [0.001, -0.001, 5.63], [8.225, -4.362, 7.602], [4.113, -4.362, 7.602], [8.225, -7.27, 7.602], [4.113, -1.454, 7.602], [0.0, -1.454, 7.602], [0.0, -4.362, 7.602], [6.169, -5.816, 7.602], [2.056, -5.816, 7.602], [6.169, -2.908, 7.602], [2.056, -2.908, 7.602], [10.282, -5.816, 7.602], [10.282, -2.908, 7.602], [6.168, -4.37, 9.705], [2.056, -4.375, 9.704], [6.167, -1.444, 9.702], [2.056, -1.439, 9.701], [10.281, -4.359, 9.701], [10.281, -7.274, 9.701], [8.215, -5.815, 9.634], [4.11, -5.814, 9.639], [8.235, -2.907, 9.632], [4.114, -2.907, 9.625], [-0.008, -2.907, 9.626], [0.005, 0.002, 9.637], [8.225, -4.357, 11.685], [4.111, -4.329, 11.688], [8.226, -7.28, 11.685], [4.112, -1.492, 11.682], [-0.0, -1.482, 11.68], [0.002, -4.34, 11.683], [6.146, -5.817, 11.691], [2.064, -5.817, 11.698], [6.19, -2.909, 11.66], [2.046, -2.908, 11.65], [10.253, -5.82, 11.667], [10.312, -2.912, 11.681], [3.97, -5.903, 14.343], [2.191, -8.797, 14.45], [0.458, -5.893, 14.35], [7.471, -5.885, 14.379], [5.731, -8.792, 14.442], [11.0, -11.687, 14.417], [9.266, -8.779, 14.396], [4.008, -9.774, 17.259], [2.244, -6.87, 17.382], [0.465, -9.783, 17.272], [7.548, -9.782, 17.288], [5.758, -12.686, 17.373], [11.068, -9.791, 17.334], [9.276, -12.698, 17.317], [3.991, -7.613, 20.212], [2.228, -10.521, 20.212], [0.465, -7.613, 20.212], [7.516, -7.613, 20.212], [5.753, -10.521, 20.212], [11.041, -13.429, 20.212], [9.278, -10.521, 20.212], [3.991, -9.552, 22.97], [2.228, -6.644, 22.97], [0.465, -9.552, 22.97], [7.516, -9.552, 22.97], [5.753, -12.46, 22.97], [11.041, -9.552, 22.97], [9.278, -12.46, 22.97]]}, "structure_relaxed_by_DFT": {"cell_angstrom": [[0.0, -5.816, 0.0], [12.338, -2.908, 0.0], [0.0, 0.0, 28.47]], "elements": ["Si", "Si", "Si", "Si", "Si", "Si", "Ru", "Ru", "Ru", "Ru", "Ru", "Ru", "Si", "Si", "Si", "Si", "Si", "Si", "Ru", "Ru", "Ru", "Ru", "Ru", "Ru", "Si", "Si", "Si", "Si", "Si", "Si", "Ru", "Ru", "Ru", "Ru", "Ru", "Ru", "Si", "Si", "Si", "Si", "Si", "Si", "Ru", "Ru", "Ru", "Ru", "Ru", "Ru", "Tl", "Tl", "Tl", "Tl", "Tl", "Tl", "Tl", "Tl", "Tl", "Tl", "Tl", "Tl", "Tl", "Tl", "Tl", "Tl", "Tl", "Tl", "Tl", "Tl", "Tl", "Tl", "Tl", "Tl", "Tl", "Tl", "Tl", "Tl"], "positions_angstrom": [[6.172, -4.359, 5.5], [2.059, -4.359, 5.5], [6.172, -7.267, 5.5], [2.059, -1.45, 5.5], [10.284, -4.359, 5.5], [10.284, -7.267, 5.5], [8.226, -5.818, 5.63], [4.114, -5.818, 5.63], [8.226, -2.909, 5.63], [4.114, -2.909, 5.63], [0.001, -2.909, 5.63], [0.001, -0.001, 5.63], [8.225, -4.362, 7.602], [4.113, -4.362, 7.602], [8.225, -7.27, 7.602], [4.113, -1.454, 7.602], [0.0, -1.454, 7.602], [0.0, -4.362, 7.602], [6.169, -5.816, 7.602], [2.056, -5.816, 7.602], [6.169, -2.908, 7.602], [2.056, -2.908, 7.602], [10.282, -5.816, 7.602], [10.282, -2.908, 7.602], [6.169, -4.371, 9.668], [2.058, -4.374, 9.668], [6.17, -1.448, 9.671], [2.057, -1.445, 9.672], [10.282, -4.362, 9.668], [10.283, -7.274, 9.668], [8.214, -5.816, 9.626], [4.111, -5.816, 9.633], [8.238, -2.908, 9.618], [4.117, -2.908, 9.609], [-0.01, -2.908, 9.612], [0.01, -0.0, 9.629], [8.227, -4.355, 11.683], [4.114, -4.326, 11.687], [8.227, -7.286, 11.681], [4.114, -1.499, 11.679], [0.001, -1.486, 11.68], [0.001, -4.34, 11.684], [6.158, -5.815, 11.671], [2.063, -5.816, 11.676], [6.182, -2.911, 11.634], [2.052, -2.914, 11.626], [10.268, -5.821, 11.646], [10.301, -2.911, 11.654], [3.958, -5.869, 14.372], [2.205, -8.766, 14.46], [0.496, -5.872, 14.388], [7.425, -5.845, 14.414], [5.767, -8.746, 14.457], [10.969, -11.667, 14.446], [9.316, -8.752, 14.421], [4.008, -9.733, 17.268], [2.241, -6.816, 17.338], [0.47, -9.713, 17.287], [7.537, -9.72, 17.298], [5.764, -12.632, 17.348], [11.055, -9.712, 17.326], [9.283, -12.618, 17.333], [3.984, -7.644, 20.129], [2.221, -10.553, 20.129], [0.458, -7.644, 20.129], [7.509, -7.644, 20.129], [5.746, -10.553, 20.129], [11.034, -13.461, 20.129], [9.271, -10.553, 20.129], [3.984, -9.583, 22.888], [2.221, -6.675, 22.888], [0.458, -9.583, 22.888], [7.509, -9.583, 22.888], [5.746, -12.491, 22.888], [11.034, -9.583, 22.888], [9.271, -12.491, 22.888]]}, "work_of_adhesion_is_capped": "The calculated work to part is larger than the metal's own work of cohesion, so the work of adhesion is the latter. The work to part is the interface's, and a margin of under about 0.1 J/m² doesn't settle which would break first.", "notes_on_the_results": {"warnings": ["Relaxed from where they part, the two sides would give 1.52 J/m². The work to part is less, since a side lies lower when it's relaxed as it was first made."]}, "run_times": ["search of a film's placings with PET-MAD (76 atoms): 53 s on 16 vCPUs (AMD EPYC).", "r²SCAN+rVV10 relaxation of a slab, 5 runs (28 to 76 atoms): 48 to 239 s each on 16 vCPUs (AMD EPYC, Intel Xeon)."]}